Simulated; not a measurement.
{"step": "AlCpCl2* → AlCl2* + (Cp)*", "abbreviations": {"Cp": "cyclopentadienyl, C5H5"}, "face": "RuAl(110)", "about": "Part of a network of reactions for the thermal atomic layer deposition of RuAl on itself. The slab was cut from the crystal at rev-vdW-DF2's lattice (a = 2.993 Å), and is 6.3 Å thick, with its lowest 50% of atoms held and Al and Ru outermost. In rev-vdW-DF2 its surface energy is 42% above that of the lowest face that was tried, (100), at chemical potentials midway between those of the film's equilibria with its two neighbouring solids. In rev-vdW-DF2's tests of this slab with Cl, CO and an adatom, a finer k-mesh than the energies' moved an energy of adsorption by up to 0.007 eV (0.4%), a wider cell (where the site was the same) by 0.01 eV (0.6%), and more held layers by 0.05 eV (2.7%), where the percentages are of those energies' mean size. The clean slab has no moment in rev-vdW-DF2, but r²SCAN+rVV10 has a magnetic state that is 1 meV an atom lower, which isn't used.", "method": "Plane-wave PAW DFT in our DFT code. rev-vdW-DF2 made the structures and vibrations, from starts that learned potentials proposed, and r²SCAN+rVV10, optB88-vdW and RPBE are single points on those structures. optB88-vdW is close kin to rev-vdW-DF2, so their agreement shows little, and RPBE has no dispersion, so it binds large fragments too weakly. A star marks what is adsorbed. Each fragment is alone in its cell on a clean face, where a film that grows is crowded and rough. Energies are electronic, with no zero-point energy unless they say so. The slab is Al32Ru32, with its lowest 32 atoms held, in a cell of 1.01 nm² by 22.5 Å, with a dipole correction. Its k-mesh is 2×2 shifted for structures and 3×3 for energies, which are extrapolated from a Gaussian smearing of 0.2 eV. Each energy had a search for lower electronic states. rev-vdW-DF2's also tested for a magnet, and the other methods have spin only where it found one. Wavenumbers are with the slab held still, so by the reduced mass the stretch of a bond to one of its atoms is too low, by up to about half where that atom is much the lighter. Reactants and products are each at their lowest found, and apart, from runs that aren't among those timed here. Free molecules and solids were relaxed in rev-vdW-DF2 too, in cells and meshes of their own, and each method has one cutoff for them and the slab. Atoms count as bonded within 1.22 times the sum of their covalent radii plus 0.1 Å, and hollows of different stacking aren't told apart.", "search": "The learned potential PET-MAD began 32 scans, and refined the lowest, which it also tried at 24 other places. Another learned potential climbed from 32 copies of the lowest tops. DFT tried 3 of the lowest paths, and a lower one may exist. Moves between sites and conformers are taken to be faster than the step. One calculator jumped between all these structures, which is the likely cause of any warning on its trajectory's energy.", "known_errors": ["Against 15 barriers of small molecules on Ru, Rh, Ir and NiAl, derived from measurements (three are those of functionals that match molecular beams, one of them RPBE), the mean absolute error was 0.41 eV (46% of the mean size) in rev-vdW-DF2, 0.50 (55%) in r²SCAN+rVV10, 0.35 (39%) in optB88-vdW and 0.16 (18%) in RPBE. On average rev-vdW-DF2 put the 7 from the gas 0.56 eV (77%) too low, the 5 splittings on the surface 0.29 eV (31%) too low and the 3 recombinations 0.28 eV (22%) too high. In rev-vdW-DF2, 29 differences between them of over 0.2 eV (0.87 on average) were 58% off, and 86% had the right sign. So rev-vdW-DF2 missed our pass mark (0.2 eV and 25%, with differences under 50% off and 85% right in sign). RPBE met it. Trends between faces are barely tested. No measured case had a halogen, a precursor or a large ligand, or was on Mo or a silicide.", "In all 26 whole reactions that were checked against tabulated enthalpies (of metal halides, carbonyls and RuO₄), all four methods put the way from the gaseous precursor to the film too far uphill, by a mean 1.6 to 1.9 eV a molecule (47% to 57% of the mean size). Their spread doesn't show this error, and how it's shared among the steps is unknown.", "A random 162 steps were searched again on PET-MAD alone, about three times as hard and from another seed. In rev-vdW-DF2 its top was over 0.1 eV lower (about 14% of a typical barrier) in 24, and that much higher in 11. Only 10 of the lower ones were converged saddles that lead to the products, and those were at most 0.5 eV lower.", "As a test of the program alone, VASP made r²SCAN+rVV10 single points on the same structures for 1099 steps of smaller fragments without spin. Its barriers differed from our DFT code's by a mean 0.004 eV (0.6% of their mean size), and by at most 0.03."], "outcome": "The top is a saddle that was converged on DFT's forces, with a negative curvature along its mode. DFT relaxations from its two sides gave the structures before and after it. Those could stop at 0.05 eV/Å, so either may be a shelf and no true minimum.", "top_above_the_reactants_eV": {"rev-vdW-DF2": 0.46, "r²SCAN+rVV10": 0.51, "optB88-vdW": 0.48, "RPBE": 0.35, "range": "0.16 eV, 36% of their mean size (0.05 eV without RPBE)"}, "top_above_the_free_molecule_eV": {"rev-vdW-DF2": -3.0, "r²SCAN+rVV10": -3.2, "optB88-vdW": -2.84, "RPBE": -1.17, "range": "2.03 eV, 80% of their mean size (0.36 eV without RPBE)", "signs": "agree"}, "reaction_energy_eV": {"rev-vdW-DF2": 0.15, "r²SCAN+rVV10": 0.11, "optB88-vdW": 0.21, "RPBE": -0.11, "range": "0.32 eV, 221% of their mean size (0.10 eV without RPBE)", "signs": "differ, but only by RPBE's"}, "rates": {"about": "By transition-state theory, at kT/h over the highest in free energy of the top and the two sides, with no tunnelling, diffusion or count of equivalent paths. Where two fragments meet, a constant is per site, and is to be multiplied by both coverages. The adsorbate's atoms vibrate harmonically on a rigid slab, with imaginary modes and those under 50 cm⁻¹ raised to that, which understates the entropy of what is loosely bound.", "°C": [200, 300, 400], "forward": {"rev-vdW-DF2_zero_point_change_to_the_top_eV": -0.04, "rev-vdW-DF2_prefactor_over_the_top_at_300_°C_per_s": "3.1e+13", "log10_rate_constant_per_s": {"rev-vdW-DF2": [9.0, 9.8, 10.4], "r²SCAN+rVV10": [8.4, 9.3, 10.0], "optB88-vdW": [8.8, 9.7, 10.3], "RPBE": [10.1, 10.8, 11.2], "range": [1.7, 1.5, 1.2], "range_without_RPBE": [0.6, 0.5, 0.4]}}, "backward": {"rev-vdW-DF2_zero_point_change_to_the_top_eV": -0.03, "rev-vdW-DF2_prefactor_over_the_top_at_300_°C_per_s": "3.5e+12", "log10_rate_constant_per_s": {"rev-vdW-DF2": [9.5, 10.1, 10.5], "r²SCAN+rVV10": [8.5, 9.3, 9.8], "optB88-vdW": [10.0, 10.5, 10.8], "RPBE": [7.9, 8.8, 9.4], "range": [2.1, 1.7, 1.4], "range_without_RPBE": [1.5, 1.2, 1.0]}}, "from_the_gas": {"about": "Of an ideal gas that is trapped at every collision, and then either leaves or takes this step, on 15 sites a nm².", "collisions_per_site_and_s_at_10_Pa": [6300.0, 5700.0, 5300.0], "log10_chance_per_collision": {"rev-vdW-DF2": [0.0, 0.0, 0.0], "r²SCAN+rVV10": [0.0, 0.0, 0.0], "optB88-vdW": [0.0, 0.0, 0.0], "RPBE": [0.0, 0.0, 0.0], "range": [0.0, 0.0, 0.0], "range_without_RPBE": [0.0, 0.0, 0.0]}}}, "in_rev-vdW-DF2": {"apart": {"AlCpCl2*": "Al to 1 Al and 2 Ru; C to 1 Ru (×4); Cl to 1 Ru (×2)", "AlCl2*": "Al to 2 Al and 2 Ru; Cl to 1 Ru", "(Cp)*": "C to 1 Al and 1 Ru (×2); C to 1 Ru (×3)"}, "along_the_path": {"before": {"eV_against_the_top_on_the_structures_mesh": -0.44, "parting_Al1–C8_Å": 2.01, "bonded": "Al to 1 Al and 2 Ru; C to 1 Ru (×4); Cl to 1 Ru (×2)"}, "top": {"eV_against_the_top_on_the_structures_mesh": 0.0, "parting_Al1–C8_Å": 2.73, "bonded": "Al to 2 Al and 2 Ru; C to 1 Ru (×4); C to 1 Al; Cl to 1 Ru"}, "after": {"eV_against_the_top_on_the_structures_mesh": -0.51, "parting_Al1–C8_Å": 3.69, "bonded": "Al to 1 Al and 2 Ru; C to 1 Al and 1 Ru (×2); C to 1 Ru (×3); Cl to 1 Ru"}}, "at_the_top": {"bonds_to_the_slab_Å": {"Al1–Ru(s)": [2.42, 2.68], "Al1–Al(s)": [2.79, 3.0], "C2–Ru(s)": [2.27], "C4–Ru(s)": [2.28], "C6–Ru(s)": [2.26], "C8–Al(s)": [2.37], "C10–Ru(s)": [2.26], "Cl12–Ru(s)": [2.52]}, "own_bonds_Å": {"C2–C4": 1.49, "C4–C6": 1.43, "C6–C8": 1.47, "C2–C10": 1.44, "C8–C10": 1.47, "Al1–Cl12": 2.28, "Al1–Cl13": 2.14}, "bader_charge_e": -0.29, "bader_charges_e": {"Al1": 1.94, "C2": -0.18, "C4": -0.19, "C6": -0.11, "C8": -0.38, "C10": -0.12, "Cl12": -0.7, "Cl13": -0.8}, "work_function_eV": {"clean": 4.91, "with_it": 4.98}, "d_band_centre_of_the_bonded_atoms_when_clean_eV": -0.83, "largest_move_of_a_slab_atom_Å": 0.16, "wavenumbers_cm-1": "165i 36 59 72 80 120 125 135 188 205 219 291 307 356 489 515 549 679 734 762 764 780 873 896 926 928 989 1018 1038 1202 1243 1273 1331 1346 2954 3065 3077 3105 3107", "structure_Å": "Al1 0.00 0.00 2.00; C2 4.60 -1.98 2.10; H3 5.60 -1.96 2.52; C4 3.79 -3.23 2.10; H5 4.19 -4.16 2.49; C6 2.41 -2.86 2.25; H7 1.66 -3.51 2.71; C8 2.32 -1.40 2.34; H9 1.70 -0.99 3.15; C10 3.70 -0.87 2.23; H11 3.97 0.08 2.69; Cl12 1.25 1.81 2.59; Cl13 -0.89 -0.60 3.85; Al(s) -1.63 1.48 -0.04; Al(s) 1.79 -0.94 0.08; Ru(s) 0.98 1.60 0.09; Ru(s) -0.84 -1.00 -0.04; Ru(s) 4.43 -0.92 0.10; Ru(s) 2.73 -3.43 0.09"}}, "notes": ["No barrier was sought between the gas and its adsorbed state."], "doubts": ["Some of these results are doubtful; see the notes after them."], "notes_on_the_results": {"doubts": ["AlCpCl2* has a ring that lies on the slab, and holds its Al by only one carbon, so it's well on the way to splitting.", "The minimum just after the top lies 0.21 eV below the products apart, so the way back from there is that much higher."]}, "run_times": ["a search for a fragment's poses with the learned potential PET-MAD (77 atoms): 1,024 s on 16 vCPUs (Intel Xeon).", "a search for a step's saddles with the learned potential PET-MAD (77 atoms): 319 s on 16 vCPUs (AMD EPYC).", "rev-vdW-DF2 search for a saddle and its ends in our DFT code, with the learned potential PET-MAD choosing the steps (77 atoms): 727 s on 16 vCPUs (Intel Xeon).", "rev-vdW-DF2 relaxation of a slab in our DFT code (64 atoms): 22 s on 16 vCPUs (AMD EPYC).", "rev-vdW-DF2 single point on a slab in our DFT code, with a search for lower electronic states, 3 runs (64 to 77 atoms): 40 to 606 s each on 16 vCPUs (Intel Xeon).", "r²SCAN+rVV10 single point on a slab in our DFT code, with a search for lower electronic states, 2 runs (64 to 77 atoms): 60 to 78 s each on 16 vCPUs (AMD EPYC).", "optB88-vdW single point on a slab in our DFT code, with a search for lower electronic states, 2 runs (64 to 77 atoms): 61 to 82 s each on 16 vCPUs (Intel Xeon).", "RPBE single point on a slab in our DFT code, with a search for lower electronic states, 2 runs (64 to 77 atoms): 22 to 62 s each on 16 vCPUs (Intel Xeon).", "searches for saddles and their ends with a learned potential, and not DFT (77 atoms): 16 s on one shared H100.", "rev-vdW-DF2 force constants of an adsorbate by finite differences in our DFT code, 3 runs (77 atoms): 242 to 674 s each on 16 vCPUs (AMD EPYC, Intel Xeon)."]}